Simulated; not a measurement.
{"formula": "AgGaGeS4", "space_group": "I-4", "property": "point defect", "of": {"defect": "Ge vacancy"}, "method": {"name": "HSE06 supercell at one k-point, with the atoms held where r²SCAN left them after a search in PBEsol, and corrected for its size", "program": "VASP 6.6.1, with our DFT code for the band gap and the permittivities, and pydefect 0.10.1 for the correction"}, "notes": ["Charges from +2 to −4 were calculated, in a supercell of 56 atoms whose images lie 11.5 Å apart. There, at one mean-value k-point, away from Γ, VASP relaxed 44 defect structures with PBEsol, and then, with r²SCAN, the best at each charge that the defect held. A relaxation stops, often at its first step in the second functional, once it is predicted to gain under 4 meV more in the first or 8 meV in the second, and that gain is counted. One that runs out of steps may have up to 50 meV left. The size correction (after Kumagai and Oba) uses a static permittivity of 8.4 to 8.8 by axis.", "At a charge of −2 or above, the vacancy's holes can bond the anions around it in many ways. So further starting structures brought those anions together, or moved one towards the empty site. The most promising new structures, if any, were also relaxed in r²SCAN, and count where it finds them clearly lower. A still lower one isn't ruled out.", "The remaining notes are on the crystal's structure and ground state.", "r²SCAN puts Cu's and Ag's filled d levels too high, so such a compound's gap is typically 0.6 to 1.1 eV too narrow, and can close."], "caution": "Some of these results are doubtful; see the notes after them.", "structure": {"cell": {"a": 5.737, "c": 9.675}, "sites": [["Ag", "2a", 0, 0, 0], ["Ga", "2b", 0, 0, 0.5], ["Ge", "2c", 0, 0.5, 0.25], ["S", "8g", 0.2187, 0.2435, 0.3646]], "relaxed_in": "r²SCAN", "starting_structure": "a calculated one from the Alexandria database"}, "values": {"host_band_gap_eV": 3.07, "stable_charges": null, "transition_levels": [{"charges": "+2/0", "above_valence_band_eV": 0.66, "below_conduction_band_eV": 2.41}, {"charges": "0/-3", "above_valence_band_eV": null, "below_conduction_band_eV": null}, {"charges": "-3/-4", "above_valence_band_eV": 2.49, "below_conduction_band_eV": 0.58}]}, "ground_state": {"method": "r²SCAN", "program": "our DFT code", "energy_above_hull_meV_per_atom": 0, "magnetic_order": "none"}, "notes_on_the_results": {"notes": ["VASP then ran HSE06 on eight of the defect's structures and on the perfect cell, with the atoms held. Those are the states that were stable in r²SCAN or might become so, and the hybrid hasn't tested any other charge. The valence-band top is the perfect cell's highest level, moved by r²SCAN's step from its k-point to the true top, and the gap of 3.1 eV is HSE06's by our DFT code.", "The study in r²SCAN has these doubts. The closed shell at a charge of −2 came out unstable beside a stable open one, from whose structure it wasn't started. So a lower form or spin of it may have been missed, and its energy and levels aren't settled. That charge may be the lowest in mid-gap, so the energy there isn't settled. With the Fermi level at the conduction-band bottom, Ga on Ge's site and a distant vacancy of Ga together cost 1.3 eV less, so there this vacancy may turn into such a pair. The hybrid ran only on its structures, so a level beside a charge of −2 isn't settled here either.", "As the Fermi level rises through the gap, the defect's charge seems to go from +2 to 0, then −3, then −4. (+2/0) lies 0.66 eV above the valence-band top and 2.41 eV below the conduction-band bottom. It takes more than one electron at once (negative U), and there the charge +1 lies 0.35 eV higher. (0/−3) isn't settled, and came out 2.21 eV above the valence-band top and 0.86 eV below the conduction-band bottom. It takes more than one electron at once (negative U), and there the charge −1 lies 0.29 eV higher and −2 lies 0.62 eV higher. (−3/−4) lies 2.49 eV above the valence-band top and 0.58 eV below the conduction-band bottom.", "Counting from the valence-band top, the study from r²SCAN's energies, in the same gap, has (+2/0) at 0.67 eV; (0/−3) at 1.96 eV; (−3/−4) at 2.62 eV. Not all of that study's levels are settled.", "At a charge of −4, one Ag atom nearby moves 2.8 Å towards the site, and then has 3 S at 2.44 to 2.57 Å and 2 Ag at 2.92 to 2.95 Å, while 2 other Ag atoms move 1.6 to 1.7 Å towards the site. At a charge of −3, with one unpaired electron and 64% of the atoms' spin on one Ag and two S, one Ag atom nearby moves 3.1 Å, into the empty site, and then has 3 S at 2.40 to 2.52 Å and 1 Ag at 2.80 Å. At a charge of 0, one S atom nearby moves 1.0 Å, and then has 1 S at 2.09 Å, 1 Ga at 2.33 Å and 1 Ag at 2.55 Å, while 3 other S atoms move 0.9 to 1.0 Å, and 4 atoms have between them formed 2 S–S bonds of 2.09 Å. At a charge of +2, one S atom nearby moves 2.2 Å, into the empty site, and then has 3 S at 2.07 to 2.10 Å.", "At a charge of −3 it has in effect become Ag on Ge's site beside a vacancy of Ag. At a charge of +2 it has in effect become S on Ge's site beside a vacancy of S. No barrier to that change was calculated, so a plain vacancy may persist, with other levels. Only the nearest neighbours are listed, so longer bonds may be left out.", "HSE06 often makes so wide a gap too narrow, by a few tenths of an eV or, in the widest, by over 2 eV, so levels may lie further from one edge or both than is given, and one just inside the true gap may be missed.", "The remaining notes are on the crystal's structure and ground state.", "Learned potentials relaxed some other structures of this formula and put them higher, and DFT didn't calculate them, so one may still be lower."], "on_the_method": {"known_error": "This sort of defect wasn't checked systematically, but donors' levels deeper than 0.1 eV were 0.3 eV from measured ones on average, and anion vacancies' 0.5 eV."}}, "run_times": {"this_property": ["Our DFT code, r²SCAN single point (7 atoms, 4×4×4 k-mesh): 5 s on 4 vCPUs (AMD EPYC).", "Our DFT code, HSE06 single point with band energies (7 atoms, 4×4×4 k-mesh, bands at 3 k-points): 47 s on 16 vCPUs (AMD EPYC).", "Our DFT code, r²SCAN single point with band energies (7 atoms, 5×5×5 k-mesh, bands at 4 k-points): 8 s on 4 vCPUs (AMD EPYC).", "Our DFT code, r²SCAN DFPT Γ-point phonons, permittivity and Born charges with their ground state (7 atoms, 5×5×5 k-mesh, further k-points of its own for the field's response): 24 s on 16 vCPUs (AMD EPYC).", "pydefect, finite-size charge corrections, 58 runs: 2 to 6 s each on 4 vCPUs, summing to 2.8 min.", "Its runs, timed or not, include those on the perfect crystal, and the semilocal search for the defect's structures."]}}